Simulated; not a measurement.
{"formula": "SbOF", "space_group": "Pnma", "property": "Mössbauer parameters", "of": {"nucleus": "121Sb"}, "method": {"name": "r²SCAN+rVV10", "program": "dft", "known_error": "In our tests its isomer shifts missed 16 measured ones by 0.5 mm/s on average, and its quadrupole couplings missed 83 measured ones of various elements, three of them Sb's, by 10% in the median."}, "notes": ["The parameters are for atoms at rest. Velocities are for the γ ray of 37.13 keV. The coupling is eQVzz, for the ground level's tabulated quadrupole moment Q of −543 mb (Stone, IAEA, INDC(NDS)-0833, 2021).", "The isomer shift is against InSb, from the density at the nucleus by a straight line that is fitted to the measured shifts of 16 sites. In our tests that line put InSb itself at +0.47 mm/s, and not at zero. How well it ranks similar crystals hasn't been tested.", "Spin–orbit coupling is left out, which can move the gradients at and beside Sb. In our tests it moved some heavy elements' by next to nothing, and Bi's in Bi₂Se₃ by over half.", "The remaining notes are on the crystal's structure and ground state.", "A crystal with this formula and space group has been made, but this one began from another, predicted structure, and needn't have the same arrangement of atoms.", "The gap in r²SCAN+rVV10 is typically 20 to 30% too narrow, by our tests."], "caution": "The crystal's structure or ground state is in some doubt; see the notes after the results.", "structure": {"cell": {"a": 12.062, "b": 3.518, "c": 4.068}, "sites": [["Sb", "4c", 0.1474, 0.25, 0.2885], ["O", "4c", 0.251, 0.25, 0.905], ["F", "4c", 0.4125, 0.25, 0.4847]], "relaxed_in": "r²SCAN+rVV10", "starting_structure": "a calculated one from the Alexandria database"}, "values": {"sites": {"Sb": {"isomer_shift_mm_per_s": -6.57, "quadrupole_coupling_mm_per_s": 17.41, "Vzz_1e21_V_per_m2": -39.7, "asymmetry": 0.3, "Vzz_axis": "at 13° to its shortest bond (to O)"}}}, "ground_state": {"method": "r²SCAN+rVV10", "program": "dft", "energy_above_hull_meV_per_atom": 57, "magnetic_order": "none"}, "notes_on_the_results": {"notes": ["By Löwdin's projections, Sb's valence shell holds 1.77 s and 1.73 p electrons, of which the p orbital along the axis of Vzz holds 0.76 electrons, and the two across it 0.48 each on average. These counts move charge from anions to cations, so they compare only between sites with like neighbours, and to about 0.03 electron. In our tests such counts followed large changes of a gradient, but not always those of about 10%. In a few test crystals an s electron was worth about −19 mm/s of shift, and a p electron +1.", "The remaining notes are on the crystal's structure and ground state.", "The crystal's relaxation moved far from the starting structure.", "The crystal lies 57 meV per atom above another structure of this formula, a measured one (COD 1528321) in space group Pnma too, whose strongest bonds, judged by their lengths, form chains."]}, "run_times": {"this_property": ["r²SCAN+rVV10 single point with electric field gradients (12 atoms, 224 k-points): 15 s on 4 vCPUs (AMD EPYC).", "r²SCAN+rVV10 single point (12 atoms, 224 k-points): 21 s on 4 vCPUs (AMD EPYC).", "Together these used 2.4 vCPU-minutes."]}}